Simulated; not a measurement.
{"formula": "Zr3Fe3CuGe2", "space_group": "P-62m", "property": "relaxed structure and formation energy", "method": {"name": "r²SCAN", "program": "dft", "known_error": "On magnetic metals in our tests, it missed measured formation enthalpies by 0.08 eV per atom and volumes by 2% on average. Its competing phases and elements may have used any of our builds. Put on one zero, their energies agreed within 0.13 meV per atom in nine of ten, but about one magnetic run in fifty ended in another state."}, "notes": ["A learned potential took the relaxation's first steps, and DFT finished it. No distortion of lower symmetry was looked for, except any that an order of spins or orbitals brings, so the crystal may be unstable against one.", "The hull is built from a list of measured and predicted phases of these elements, in the same method. Most of those were relaxed by a learned potential and then loosely by DFT, which in a few left the potential's cell as it was.", "In our tests the cohesive energies of 22 transition metals missed by 0.4 eV per atom on average, and a compound carries its elements' errors in proportion.", "The states at the Fermi level are averaged over about 0.1 eV.", "Our list of phases has no other structure of this formula, so none was compared.", "r²SCAN puts the magnetic metals Cr, Fe and Co too low in energy beside many of their compounds, so one that has been made can seem unstable, most of all where that element is among its competing phases. In our tests, the formation energies of CoSb, Co₂P, Zr₂Co, HfCo₂, FeGe, FeSi and Cr₃Si lay about 0.1 to 0.2 eV per atom above measured ones, but those of Pt's alloys with Cr or Fe (CrPt₃, FePt, FePt₃ and Fe₃Pt) lay about as far below.", "r²SCAN can give a metal moments that are too large, or that the real one lacks, and can choose the wrong order."], "values": {"formation_energy_eV_per_atom": -0.433, "energy_above_hull_meV_per_atom": 73, "cohesive_energy_eV_per_atom": 5.18, "band_gap_eV": 0.0, "states_at_fermi_level_per_eV_per_atom": 0.36, "unenhanced_sommerfeld_coefficient_mJ_per_K2_per_mol_of_atoms": 0.85, "density_g_per_cm3": 7.39, "volume_Å3_per_atom": 16.23, "magnetic_order": "ferromagnetic", "kind_of_order_is_decided_in_this_method": true, "net_moment_μB_per_formula_unit": 7.28, "dimensions_of_bonding": 3, "is_polar": false, "nearest_neighbours_Å": {"Fe–Cu": 2.47, "Fe–Ge": 2.6, "Zr–Cu": 2.67}, "neighbours": {"Zr": "1 Cu at 2.67 Å, 4 Ge at 2.78 Å, 6 Fe (4 at 3.00 and 2 at 3.08 Å) and 4 Zr at 3.51 Å", "Fe": "2 Cu at 2.47 Å, 2 Ge at 2.60 Å, 2 Fe at 2.71 Å and 6 Zr (4 at 3.00 and 2 at 3.08 Å)", "Cu": "6 Fe at 2.47 Å and 3 Zr at 2.67 Å", "Ge": "3 Fe at 2.60 Å and 6 Zr at 2.78 Å"}, "shortest_distances_of_other_pairs_Å": {"Cu–Cu": 3.81, "Ge–Ge": 3.81}, "lowest_mixture_of_other_formulas": [{"formula": "Zr5Ge4", "space_group": "P4_12_12", "share_of_atoms": 0.375, "formation_energy_eV_per_atom": -0.921, "structure_is_from": "the Materials Project"}, {"formula": "ZrFe5", "space_group": "F-43m", "share_of_atoms": 0.25, "formation_energy_eV_per_atom": -0.113, "structure_is_by_analogy": true}, {"formula": "Zr3Cu4Ge2", "space_group": "P-62m", "share_of_atoms": 0.25, "formation_energy_eV_per_atom": -0.53, "structure_is_from": "the Materials Project"}, {"formula": "Fe", "share_of_atoms": 0.125}], "energy_above_that_mixture_meV_per_atom": 73}, "structure": {"cell": {"a": 6.649, "c": 3.814}, "sites": [["Zr", "3f", 0.4011, 0, 0], ["Fe", "3g", 0.7648, 0, 0.5], ["Cu", "1a", 0, 0, 0], ["Ge", "2d", "1/3", "2/3", 0.5]], "relaxed_in": "r²SCAN", "before_relaxation": {"source": "a calculated one from the Alexandria database", "space_group": "P-62m", "cell": {"a": 6.635, "c": 3.794}, "sites": [["Zr", "3f", 0.4005, 0, 0], ["Fe", "3g", 0.7631, 0, 0.5], ["Cu", "1a", 0, 0, 0], ["Ge", "2d", "1/3", "2/3", 0.5]]}}, "notes_on_the_results": {"notes": ["The formation energy is relative to ω-Zr (lower in r²SCAN than its usual form), ferromagnetic bcc Fe, fcc Cu and diamond Ge."]}, "run_times": {"relaxation_and_ground_state": ["The learned potential PET-OMat, first guess at the structure, which DFT may not use (9 atoms): 10 s on 4 vCPUs (AMD EPYC).", "r²SCAN single point, 10 runs: from 13 s (9 atoms, 243 k-points, light settings) to 58 s (9 atoms, 832 k-points, spin-polarised) on 4 vCPUs (Intel Xeon), summing to 5.3 min.", "r²SCAN single point, 8 runs (spin-polarised): from 20 s (18 atoms, 324 k-points) to 59 s (18 atoms, 180 k-points, light settings) on 16 vCPUs, summing to 5.2 min.", "r²SCAN relaxation, 3 runs (spin-polarised): from 13 s (9 atoms, 360 k-points, 6 steps) to 3.3 min (18 atoms, 144 k-points, 8 steps) on 16 vCPUs, summing to 4.2 min.", "r²SCAN single point with band energies (9 atoms, 832 k-points, bands at 144 k-points, spin-polarised): 21 s on 16 vCPUs (AMD EPYC).", "Together these used 3.0 vCPU-hours."]}}